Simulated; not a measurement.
{"formula": "Ti2MoIn", "space_group": "P4/mmm", "property": "Bader charges", "method": {"name": "r²SCAN, with Bader's analysis of the density", "program": "our DFT code", "known_error": "In our tests on over 100 crystals, our DFT code's and VASP's mean charges of an element differed by 0.01 e in the median, and by about 0.3 e at most, in perchlorates, where our DFT code's match a calculation with all the electrons."}, "notes": ["A Bader charge is not an oxidation state: in a salt it's usually smaller, and in an alloy it also counts how the atoms share the space.", "Our own script averages the atoms' charges, and gives any maximum of the density on a bond between two like atoms of a non-metal or metalloid to those atoms.", "Electrons between the atoms, as in an electride, count as an atom's unless the density has a maximum there."], "values": {"mean_charges_e": {"Ti": 1.08, "Mo": -1.26, "In": -0.9}, "mean_basin_volumes_Å3": {"Ti": 11.6, "Mo": 22.1, "In": 24.3}}, "structure": {"cell": {"a": 3.294, "c": 6.409}, "sites": [["Ti", "2g", 0, 0, 0.2189], ["Mo", "1c", 0.5, 0.5, 0], ["In", "1d", 0.5, 0.5, 0.5]], "relaxed_in": "r²SCAN", "starting_structure": "a calculated one from the Open Quantum Materials Database"}, "ground_state": {"method": "r²SCAN", "program": "our DFT code", "energy_above_hull_meV_per_atom": 0, "magnetic_order": "none"}, "run_times": {"this_property": ["Our DFT code, r²SCAN single point with Bader charges (4 atoms, 3,072 k-points): 25 s on 4 vCPUs (AMD EPYC)."]}}